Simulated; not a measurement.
{"formula": "C7H5LaO7S", "space_group": "P-1", "property": "orbital make-up of the electronic states", "method": {"name": "r²SCAN+rVV10, with Löwdin's projections of the states", "program": "our DFT code", "known_error": "In our tests on 61 crystals, our DFT code and VASP agreed within 0.05 eV on a centre and 1 point on a share nine times in ten, but another choice of orbitals often changes a share by 10 to 60% of itself, and typically moves a centre by 0.1 eV, or by 0.3 for an early metal's d and 0.7 for a metal's p."}, "notes": ["Our DFT code projects the states on free atoms' orbitals, made orthogonal by Löwdin's method, and our own script averages over energy, so counts and shares are approximate.", "A shell's centre is the mean energy of the middle 80% of its filled states, over all its element's atoms, and its marks are the means around their 10% and 90% points. Its count includes its share of the bonds, so a formally empty shell has one too.", "Energies are from the valence-band top, and states are counted down to −12 eV. A shell may have gaps between its marks, so its centre is a mean and needn't be a level. Weight in a distant band can pull a mark far out, and the centre too.", "The shares of the highest filled and the lowest empty state are means over any states that are degenerate with them. Those within 0.3 eV can differ, since a flatter band nearby can outweigh that state.", "The rest of the states lies in shells that aren't named, such as most elements' outer s, or in no orbital, as between the atoms. Most metals' empty p shells aren't projected on, so their neighbours' counts and shares take in part of that weight.", "The d shell of La is wide enough to take in part of the neighbours' states, so its weight in the filled states can be too high.", "The f shell of La is empty in the free atom, so its count is mixed in from other states, and its weight in the filled states depends much on the projection.", "r²SCAN puts the empty f levels of La too low, so their share of the lowest empty states can be too high.", "The remaining notes are on the crystal's structure and ground state.", "The gap in r²SCAN+rVV10 is typically 20 to 30% too narrow, by our tests."], "caution": "Some of these results are doubtful; see the notes after them.", "structure": {"cell": {"a": 6.189, "b": 8.116, "c": 9.876, "alpha": 111.6, "beta": 93.8, "gamma": 93.27}, "sites": [["La", "2i", 0.2391, 0.3524, 0.044], ["H", "2i", 0.3184, 0.9284, 0.6044], ["H", "2i", 0.3267, 0.3293, 0.4507], ["H", "2i", 0.3262, 0.8132, 0.334], ["H", "2i", 0.31, 0.7901, 0.9344], ["H", "2i", 0.4067, 0.9283, 0.0837], ["C", "2i", 0.0042, 0.194, 0.4074], ["C", "2i", 0.0066, 0.6788, 0.2887], ["C", "2i", 0.1805, 0.8469, 0.533], ["C", "2i", 0.1818, 0.3562, 0.6478], ["C", "2i", 0.1835, 0.2966, 0.4967], ["C", "2i", 0.1849, 0.7834, 0.3831], ["C", "2i", 0.3836, 0.4485, 0.7389], ["O", "2i", 0.0214, 0.6112, 0.1457], ["O", "2i", 0.0732, 0.7401, 0.8303], ["O", "2i", 0.1321, 0.0453, 0.8457], ["O", "2i", 0.2359, 0.1045, 0.1839], ["O", "2i", 0.4245, 0.4255, 0.8603], ["O", "2i", 0.4378, 0.8202, 0.0058], ["O", "2i", 0.4821, 0.4598, 0.2987], ["S", "2i", 0.0097, 0.1198, 0.2184]], "relaxed_in": "r²SCAN+rVV10", "starting_structure": "a measured one from the Crystallography Open Database"}, "values": {"filled_shells": {"La 5d": {"electrons_per_atom": 1.1, "centre_eV": -4.57, "lower_mark_eV": -7.9, "upper_mark_eV": -1.5}, "La 4f": {"electrons_per_atom": 0.2, "centre_eV": -3.15, "lower_mark_eV": -6.9, "upper_mark_eV": -0.8}, "H 1s": {"electrons_per_atom": 0.6, "centre_eV": -6.41, "lower_mark_eV": -10.0, "upper_mark_eV": -3.7}, "C 2p": {"electrons_per_atom": 2.6, "centre_eV": -5.06, "lower_mark_eV": -10.0, "upper_mark_eV": -0.9}, "O 2p": {"electrons_per_atom": 4.8, "centre_eV": -3.95, "lower_mark_eV": -7.7, "upper_mark_eV": -1.5}, "S 3p": {"electrons_per_atom": 1.4, "centre_eV": -7.51, "lower_mark_eV": -10.1, "upper_mark_eV": -5.1}}, "shares_within_0.3_eV_of_the_valence_band_top_percent": {"C 2p": 66, "O 2p": 30, "La 5d": 1, "La 4f": 1, "the rest": 2}, "shares_within_0.3_eV_of_the_conduction_band_bottom_percent": {"C 2p": 71, "O 2p": 15, "La 4f": 5, "La 5d": 4, "S 3p": 1, "the rest": 4}, "shares_of_the_highest_filled_state_percent": {"C 2p": 66, "O 2p": 30, "La 5d": 1, "the rest": 2}, "shares_of_the_lowest_empty_state_percent": {"C 2p": 70, "O 2p": 13, "La 4f": 7, "La 5d": 5, "S 3p": 1, "the rest": 5}}, "ground_state": {"method": "r²SCAN+rVV10", "program": "our DFT code", "energy_above_hull_meV_per_atom": 159, "magnetic_order": "none"}, "notes_on_the_results": {"notes": ["What a shell has below the lowest energy that is counted, as in the 2s bands of N, O and F, is left out, so its count can be short. That limit may run through a band here, so the marks and centres of C 2p and S 3p may depend on it."]}, "run_times": {"this_property": ["Our DFT code, r²SCAN+rVV10 single point with density of states (42 atoms, 48 k-points, 432-point k-mesh for the density of states): 2.5 min on 16 vCPUs (AMD EPYC)."]}}